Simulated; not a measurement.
{"formula": "Ba6MgAl", "space_group": "I4/mmm", "property": "relaxed structure and formation energy", "method": {"name": "r²SCAN", "program": "dft", "known_error": "On alloys and other crystals with few anions or none in our tests, it missed measured formation enthalpies by 0.05 eV per atom and volumes by 1.5% on average. Its competing phases and elements may have used any of our builds. Put on one zero, their energies agreed within 0.13 meV per atom in nine of ten, but about one magnetic run in fifty ended in another state."}, "notes": ["A learned potential took the relaxation's first steps, and DFT finished it. No distortion of lower symmetry was looked for, except any that an order of spins or orbitals brings, so the crystal may be unstable against one.", "The hull is built from a list of measured and predicted phases of these elements, in the same method. Most of those were relaxed by a learned potential and then loosely by DFT, which in a few left the potential's cell as it was.", "The states at the Fermi level are averaged over about 0.1 eV.", "A label such as Ba1 counts that element's sites, in the structure's order.", "The formation energy is relative to bcc Ba, hcp Mg and fcc Al.", "Our list of phases has no other structure of this formula, so none was compared."], "caution": "Some of these results are doubtful; see the notes after them.", "values": {"formation_energy_eV_per_atom": -0.059, "energy_above_hull_meV_per_atom": 24, "cohesive_energy_eV_per_atom": 2.25, "band_gap_eV": 0.0, "states_at_fermi_level_per_eV_per_atom": 0.58, "unenhanced_sommerfeld_coefficient_mJ_per_K2_per_mol_of_atoms": 1.37, "density_g_per_cm3": 3.44, "volume_Å3_per_atom": 52.88, "magnetic_order": "antiferromagnetic", "kind_of_order_is_decided_in_this_method": true, "net_moment_μB_per_formula_unit": 0.0, "dimensions_of_bonding": 3, "is_polar": false, "nearest_neighbours_Å": {"Ba–Al": 3.67, "Ba–Mg": 3.67, "Ba–Ba": 4.2}, "neighbours": {"Ba1": "12 Ba (4 at 4.25, 4 at 4.81 and 4 at 4.82 Å) [distorted cuboctahedron]", "Ba2": "2 Mg at 3.67 Å, 2 Al at 3.67 Å and 9 Ba (5 at 4.20 to 4.25 and 4 at 4.81 to 4.82 Å)", "Mg": "8 Ba at 3.67 Å [cube]", "Al": "8 Ba at 3.67 Å [cube]"}, "lowest_mixture_of_other_formulas": [{"formula": "Ba", "share_of_atoms": 0.588}, {"formula": "Ba4Al5", "space_group": "P6_3/mmc", "share_of_atoms": 0.225, "formation_energy_eV_per_atom": -0.292, "structure_is_from": "the Materials Project"}, {"formula": "BaMg2", "space_group": "P6_3/mmc", "share_of_atoms": 0.188, "formation_energy_eV_per_atom": -0.097, "structure_is_from": "the Materials Project"}], "energy_above_that_mixture_meV_per_atom": 24}, "structure": {"cell": {"a": 6.01, "c": 23.424}, "sites": [["Ba", "4e", 0, 0, 0.2497], ["Ba", "8g", 0, 0.5, 0.0896], ["Mg", "2a", 0, 0, 0], ["Al", "2b", 0, 0, 0.5]], "relaxed_in": "r²SCAN", "before_relaxation": {"source": "a calculated one from the Alexandria database", "space_group": "I4/mmm", "cell": {"a": 6.094, "c": 21.994}, "sites": [["Ba", "4e", 0, 0, 0.2518], ["Ba", "8g", 0, 0.5, 0.0912], ["Mg", "2a", 0, 0, 0], ["Al", "2b", 0, 0, 0.5]]}}, "notes_on_the_results": {"notes": ["DFT often gives a metal weak moments that the real one lacks, so this one's may not be real."]}, "run_times": {"relaxation_and_ground_state": ["The learned potential PET-MAD, first guess at the structure, which DFT may not use (8 atoms): 12 s on 4 vCPUs (AMD EPYC).", "r²SCAN single point, 4 runs: from 6 s (8 atoms, 72 k-points, light settings) to 33 s (16 atoms, 36 k-points, spin-polarised, light settings) on 4 vCPUs (AMD EPYC), summing to 92 s.", "r²SCAN single point, 2 runs (16 atoms, 36 k-points, spin-polarised, light settings): 24 to 34 s each on 16 vCPUs (AMD EPYC).", "r²SCAN relaxation, 4 runs (spin-polarised): from 20 s (8 atoms, 100 k-points, 5 steps) to 36 s (8 atoms, 243 k-points, 5 steps) on 16 vCPUs (AMD EPYC), summing to 2.1 min.", "r²SCAN single point with band energies (16 atoms, 128 k-points, bands at 40 k-points, spin-polarised): 49 s on 16 vCPUs (AMD EPYC).", "Together these used 69 vCPU-minutes."]}}